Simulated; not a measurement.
{"title": "H₂(g) + Cl* → H* + HCl(g), at a surface In atom on InP(111)A-2×2", "sort": "exchange with a surface group", "process": "epitaxy on InP from the vapour, or its doping, pretreatment or contamination", "equation": "H₂(g) + Cl* → H* + HCl(g)", "surface": "InP(111)A-2×2: one In vacancy in each 2×2 unit. It is clean but for the reacting site. The site is two bonded surface atoms (In and P), of which the first bears Cl and the second H. The step takes place at the first of those two atoms. In the equation, * marks a group on the surface.", "molecules": ["hydrogen"], "series": [{"series": "exchange with a surface group, as the face changes (reaction: H₂(g) + Cl* → H* + HCl(g); crystal: InP; cover of the other sites: none; other atom's group: H; at a surface In atom)", "what_changes": "the face", "here": "(111)A-2×2"}, {"series": "exchange with a surface group, as the reaction changes (crystal: InP; face: (111)A-2×2; cover of the other sites: none; other atom's group: H; at a surface In atom)", "what_changes": "the reaction", "here": "H₂(g) + Cl* → H* + HCl(g)"}, {"series": "exchange with a surface group, as the crystal changes (reaction: H₂(g) + Cl* → H* + HCl(g); face: (111)A-2×2; cover of the other sites: none; other atom's group: H)", "what_changes": "the crystal", "here": "InP, at a surface In atom"}], "method": {"slab": "The slab has 8 atomic layers, and was built at the bulk's r²SCAN+rVV10 lattice constants. Its lowest two layers are held, as is the underside's ending of H on three dangling bonds in four. The top's reconstruction and cover were chosen, and weren't tested against others. For this record DFT relaxed all but the 33 held atoms of the slab's 104 (In₄₅P₄₈H₁₀Cl), in a periodic cell of 14.42 by 14.42 Å at 60° (1.80 nm²) that is 27.5 Å high.", "dft": "Plane-wave PAW DFT in our DFT code, with a cutoff of 510 eV (around which the plane waves fade out), a 2×2 mesh of k-points shifted from Γ by 0.5 and 0.5 of a step, Gaussian smearing of 0.02 eV and a dipole correction. Each gas is one molecule in a box, at the same cutoff. Structures were converged on r²SCAN+rVV10's own forces, to 0.03 eV/Å unless a doubt says otherwise, by our optimiser, in which a learned potential only chooses the next point. Each energy is then a single point with a search for lower electronic states, magnetic ones included. The values in HSE06-D3(BJ), rev-vdW-DF2, RPBE and ωB97M-V are such single points on r²SCAN+rVV10's structures, and not those methods' own minima or saddles. RPBE has no dispersion term, so can put a state that dispersion binds, as it does a large adsorbed molecule, far too high.", "search": "Paths were searched with the potential PET-MAD (PET-MAD-S 1.6, learned from r²SCAN without spin), with D3(BJ) added. From 1 choice of reacting atoms it relaxed 112 poses with the bonds half made, tried to climb from 22 of them to saddles, and drove the bonds from 10 other starts, and found 4 paths, repeats included. 4 of the lowest paths were then tried in DFT. The record gives one that runs downhill from the gas if there is one, and otherwise the lowest, preferring those without side reactions. Each saddle has a negative curvature in DFT, and was followed down on both sides. A lower path, or another reaction altogether, may exist. Any barrier between the gas and the path's start wasn't searched for in DFT.", "zero_point_terms": "They are harmonic, from the vibrations of 8 atoms at and around the reacting bonds, with all the others held. Each is for r²SCAN+rVV10's own states, and needn't suit a method whose value is between others.", "warnings": "The optimiser's points go through the program's interface for dynamics, which can warn of a trajectory's energy whenever the search jumps to an unrelated structure. A real change of electronic state at a given structure shows against its single point, and is then listed as a doubt."}, "known_errors": ["This sort of step hasn't been checked against measurements. Where 17 of our saddles' energies from the gas were set against experiments, mostly for small molecules on silicon and metals, r²SCAN+rVV10 was off by 0.38 eV on average (70% of their mean size), and too low in 16. On the same structures the error was 0.30 eV (55%) in rev-vdW-DF2, 0.28 eV (51%) in RPBE.", "In 94 random steps of this kind, a second search with two to four times the tries found a path more than 0.1 eV lower, or one with no barrier, in 6, where barriers averaged 1.0 eV. Six slower ones hadn't ended, and neither search can find a mechanism that wasn't among its routes.", "On our structures, mostly of non-metals, VASP's single points repeated 133 of r²SCAN+rVV10's barriers to 0.008 eV on average (1% of their mean size), and 159 reaction energies to 0.012 eV (1%). A finer k-mesh moved such values by under 0.01 eV on average (under 1%), and by 0.17 eV at most.", "Energies are electronic ones, extrapolated to no smearing, with no zero-point, thermal or entropy terms and no spin–orbit coupling. They hold for this slab and coverage, and the slab's size wasn't varied for this case."], "reacting_bonds": {"site_and_mechanism": "the molecule's H atom bonds to the surface group's Cl atom, and the rest of the molecule stays on the surface", "bonds_to_form": ["H106–Cl104"], "bonds_to_break": ["H105–H106"], "pairs_that_the_search_drew_together": ["H105–In4"], "bonds_free_to_break_or_stay": ["In4–Cl104"]}, "outcome": "Two saddles were found on the path. After that the atoms had to be dragged into the product's bonding, and fell out of it when they were let go, so the path's end is no minimum. The path's end lies 0.91 eV above saddle 1, so the whole step needs more than its barrier. The path's largest rise is from intermediate 3 to the products apart.", "values": [{"quantity": "barrier, for a part of the step", "definition": "The energy of saddle 1 less that of the path's start. It's the path's largest rise from a minimum to a later saddle.", "eV": {"r²SCAN+rVV10": 0.38, "HSE06-D3(BJ)": 0.43, "rev-vdW-DF2": 0.33, "RPBE": 0.44, "ωB97M-V": 0.44}, "agreement": "The slab's 4 methods with dispersion span 0.11 eV, or 29% of r²SCAN+rVV10's value.", "zero_point_term_to_add_eV": {"r²SCAN+rVV10": -0.01}}, {"quantity": "saddle's energy from the gas, for a part of the step", "definition": "The energy of saddle 1 less that of the reactants apart. It's negative where the saddle lies below the gas's level.", "eV": {"r²SCAN+rVV10": 0.29, "HSE06-D3(BJ)": 0.33, "rev-vdW-DF2": 0.26, "RPBE": 0.46, "ωB97M-V": 0.34}, "agreement": "The slab's 4 methods with dispersion agree on the sign, and span 0.08 eV, or 28% of r²SCAN+rVV10's value. RPBE, without dispersion, has the same sign as r²SCAN+rVV10.", "zero_point_term_to_add_eV": {"r²SCAN+rVV10": 0.05}}, {"quantity": "largest rise", "definition": "Each method's own largest rise from one state to a later one, between the reactants and the products, among the states that it calculated. In r²SCAN+rVV10 it's from intermediate 3 to the products apart.", "eV": {"r²SCAN+rVV10": 1.43, "HSE06-D3(BJ)": 1.41, "rev-vdW-DF2": 1.35, "RPBE": 1.15, "ωB97M-V": 1.39}, "agreement": "The slab's 4 methods with dispersion span 0.08 eV, or 6% of r²SCAN+rVV10's value.", "zero_point_term_to_add_eV": {"r²SCAN+rVV10": -0.02}}, {"quantity": "adsorption energy", "definition": "The energy of intermediate 3 less that of the reactants apart. It's negative where the gas binds. The value includes a change of the surface's own, in which In4–Cl104 parted. But that state lies past the path's highest saddle, so it isn't the one in which the gas first binds. Only places near the reacting sites were searched.", "eV": {"r²SCAN+rVV10": -0.1, "HSE06-D3(BJ)": -0.12, "rev-vdW-DF2": -0.08, "RPBE": 0.02, "ωB97M-V": -0.12}, "agreement": "The slab's 4 methods with dispersion agree on the sign, and span 0.04 eV.", "zero_point_term_to_add_eV": {"r²SCAN+rVV10": 0.06}}, {"quantity": "reaction energy", "definition": "The energy of the products apart less that of the reactants apart. It's negative where the step releases energy. The surface after was relaxed from this path's end, and may not be in its lowest form.", "eV": {"r²SCAN+rVV10": 1.33, "HSE06-D3(BJ)": 1.3, "rev-vdW-DF2": 1.27, "RPBE": 1.15, "ωB97M-V": 1.27}, "agreement": "The slab's 4 methods with dispersion agree on the sign, and span 0.06 eV, or 5% of r²SCAN+rVV10's value. RPBE, without dispersion, has the same sign as r²SCAN+rVV10.", "zero_point_term_to_add_eV": {"r²SCAN+rVV10": 0.05}}], "notes": ["Where two minima follow each other on the path, the saddle between them wasn't located. They can differ in conformation or in bonding.", "No rate is given, since the barrier or the vibrations that were calculated don't support one."], "states": {"about": "All of these are r²SCAN+rVV10's, unless a key names another method. An atom's number is its place in the cell, and a bonded neighbour is any atom within about 1.3 times the sum of the covalent radii, which at a saddle can be a mere contact. Energies count from the surface before the step, with any arriving gas far away. An imaginary wavenumber is from DFT's curvature along a direction that the optimiser's model gave, so its size is a lower limit. Stiff vibrations are the harmonic ones above 1300 cm⁻¹, of the atoms around the reacting bonds alone. A slab's gap and edges are those of the whole thin slab at its k-points, surface states and underside included, so they aren't the material's own. Those points omit Γ, so they can overstate even the slab's gap, and serve only to compare states. Where a molecule has no bound empty level, its LUMO is a state of its box. The dipole is the whole cell's, and is positive where its positive end is on top.", "in_order": [{"state": "the surface before the step", "is": "a minimum", "lengths_Å": {"In4–Cl104": 2.39}, "stiff_vibrations_per_cm": [2375], "bonded_neighbours_Å": {"In4": "Cl104 2.39, P17 2.53, P14 2.58, P13 2.60", "Cl104": "In4 2.39"}, "bader_charges_e": {"In4": 1.13, "Cl104": -0.66}, "gap_eV": {"r²SCAN+rVV10": 1.51, "HSE06-D3(BJ)": 1.9}, "band_edges_from_the_vacuum_eV": {"r²SCAN+rVV10": {"highest_filled": -5.08, "lowest_empty": -3.58}, "HSE06-D3(BJ)": {"highest_filled": -5.28, "lowest_empty": -3.39}}, "dipole_e_Å": -0.42}, {"state": "the arriving gas", "is": "a molecule of H₂", "lengths_Å": {"H105–H106": 0.74}, "stiff_vibrations_per_cm": [4431], "bonded_neighbours_Å": {"H105": "H106 0.74", "H106": "H105 0.74"}, "bader_charges_e": {"H105": 0.0, "H106": 0.0}, "homo_lumo_gap_eV": {"r²SCAN+rVV10": 10.91, "HSE06-D3(BJ)": 11.48}}, {"state": "the path's start", "is": "a minimum", "energy_eV": -0.09, "lengths_Å": {"H106–Cl104": 3.99, "H105–H106": 0.75, "H105–In4": 3.99, "In4–Cl104": 2.4}, "stiff_vibrations_per_cm": [2372, 4339], "bonded_neighbours_Å": {"In4": "Cl104 2.40, P17 2.52, P14 2.58, P13 2.60", "Cl104": "In4 2.40", "H105": "H106 0.75", "H106": "H105 0.75"}, "bader_charges_e": {"In4": 1.12, "Cl104": -0.66, "H105": 0.03, "H106": -0.03, "sum over the atoms from the gas": 0.0}, "gap_eV": {"r²SCAN+rVV10": 1.51, "HSE06-D3(BJ)": 1.9}, "dipole_e_Å": -0.38}, {"state": "intermediate 1", "is": "a minimum", "energy_eV": -0.09, "lengths_Å": {"H106–Cl104": 3.26, "H105–H106": 0.75, "H105–In4": 4.68, "In4–Cl104": 2.4}}, {"state": "saddle 1", "is": "a saddle", "energy_eV": 0.29, "lengths_Å": {"H106–Cl104": 2.96, "H105–H106": 0.75, "H105–In4": 3.08, "In4–Cl104": 3.15}, "angles_deg": {"H105–H106–Cl104": 150, "In4–Cl104–H106": 59}, "imaginary_wavenumber_per_cm": 37, "stiff_vibrations_per_cm": [2371, 4350], "bonded_neighbours_Å": {"In4": "P17 2.47, P13 2.55, P14 2.59", "Cl104": "In6 2.60", "H105": "H106 0.75", "H106": "H105 0.75"}, "bader_charges_e": {"In4": 0.97, "Cl104": -0.71, "H105": -0.03, "H106": 0.02}, "gap_eV": {"r²SCAN+rVV10": 1.45, "HSE06-D3(BJ)": 1.83}, "dipole_e_Å": -0.18, "other_bonds_since_the_reactants": "In6–Cl104 formed"}, {"state": "intermediate 2", "is": "a minimum", "energy_eV": 0.18, "lengths_Å": {"H106–Cl104": 3.06, "H105–H106": 0.75, "H105–In4": 2.81, "In4–Cl104": 4.62}, "other_bonds_since_the_reactants": "In6–Cl104 formed"}, {"state": "saddle 2", "is": "a saddle", "energy_eV": 0.26, "lengths_Å": {"H106–Cl104": 2.8, "H105–H106": 0.75, "H105–In4": 2.71, "In4–Cl104": 3.75}, "angles_deg": {"H105–H106–Cl104": 167, "In4–Cl104–H106": 46}, "imaginary_wavenumber_per_cm": 42, "stiff_vibrations_per_cm": [2371, 4272], "bonded_neighbours_Å": {"In4": "P17 2.46, P14 2.54, P13 2.54", "Cl104": "In6 2.56", "H105": "H106 0.75", "H106": "H105 0.75"}, "bader_charges_e": {"In4": 0.94, "Cl104": -0.71, "H105": -0.04, "H106": 0.04}, "gap_eV": {"r²SCAN+rVV10": 1.45, "HSE06-D3(BJ)": 1.84}, "dipole_e_Å": -0.19, "other_bonds_since_the_reactants": "In6–Cl104 formed"}, {"state": "intermediate 3", "is": "a minimum", "energy_eV": -0.1, "lengths_Å": {"H106–Cl104": 3.15, "H105–H106": 0.75, "H105–In4": 2.88, "In4–Cl104": 4.96}, "stiff_vibrations_per_cm": [2375, 4321], "bonded_neighbours_Å": {"In4": "P17 2.48, P13 2.51, P14 2.53", "Cl104": "In3 2.40", "H105": "H106 0.75", "H106": "H105 0.75"}, "bader_charges_e": {"In4": 0.9, "Cl104": -0.66, "H105": -0.04, "H106": 0.03}, "gap_eV": {"r²SCAN+rVV10": 1.51, "HSE06-D3(BJ)": 1.91}, "dipole_e_Å": -0.37, "other_bonds_since_the_reactants": "In3–Cl104 formed"}, {"state": "the path's end", "is": "no minimum, but the point to which the atoms were dragged", "energy_eV": 1.2, "lengths_Å": {"H106–Cl104": 1.28, "H105–H106": 2.71, "H105–In4": 1.75, "In4–Cl104": 5.17}}, {"state": "the surface after the step", "is": "a minimum", "lengths_Å": {"H105–In4": 1.74}, "stiff_vibrations_per_cm": [1740, 2366], "bonded_neighbours_Å": {"In4": "H105 1.74, P17 2.54, P14 2.61, P13 2.62", "H105": "In4 1.74"}, "bader_charges_e": {"In4": 0.99, "H105": -0.36}, "gap_eV": {"r²SCAN+rVV10": 1.51, "HSE06-D3(BJ)": 1.9}, "band_edges_from_the_vacuum_eV": {"r²SCAN+rVV10": {"highest_filled": -4.66, "lowest_empty": -3.15}, "HSE06-D3(BJ)": {"highest_filled": -4.85, "lowest_empty": -2.94}}, "dipole_e_Å": 0.0}, {"state": "the leaving gas", "is": "a molecule of HCl", "lengths_Å": {"H106–Cl104": 1.28}, "stiff_vibrations_per_cm": [2970], "bonded_neighbours_Å": {"Cl104": "H106 1.28", "H106": "Cl104 1.28"}, "bader_charges_e": {"Cl104": -0.29, "H106": 0.29}, "homo_lumo_gap_eV": {"r²SCAN+rVV10": 7.77, "HSE06-D3(BJ)": 8.29}}]}, "structures": {"about": "Positions in Å of the reacting groups and the atoms that hold them, with the vacuum along +z. The slab is periodic in its plane, so two bonded atoms may be printed a cell apart. The minima and saddles are r²SCAN+rVV10's.", "the path's start": "In4 9.60 4.35 18.36; In6 13.10 6.07 17.84; P13 10.85 2.22 17.56; P14 7.16 4.16 17.58; P17 10.67 6.55 17.73; Cl104 9.47 4.08 20.74; H105 6.69 5.77 20.70; H106 6.00 6.05 20.80", "saddle 1": "In4 9.74 4.43 18.04; In6 12.99 5.93 18.09; P13 10.88 2.21 17.54; P14 7.20 4.16 17.66; P17 10.65 6.68 17.57; Cl104 12.06 4.65 20.16; H105 8.50 4.85 20.82; H106 9.23 4.93 20.97", "saddle 2": "In4 9.64 4.39 17.93; In6 13.08 5.89 18.12; P13 10.90 2.21 17.56; P14 7.13 4.16 17.62; P17 10.70 6.59 17.67; Cl104 12.59 4.54 20.24; H105 9.10 4.10 20.57; H106 9.84 4.22 20.63", "the surface after the step": "In4 9.61 4.34 18.55; In6 13.09 6.07 17.82; P13 10.84 2.24 17.57; P14 7.19 4.17 17.61; P17 10.66 6.51 17.74; H105 9.53 4.10 20.27"}, "run_times": ["relaxations with the learned potential PET-MAD and D3(BJ) (104 atoms): 26 s on 8 vCPUs (Intel Xeon).", "search for the step's paths with the learned potential PET-MAD and D3(BJ) (106 atoms): 3,311 s on 16 vCPUs (AMD EPYC).", "r²SCAN+rVV10 relaxation in our DFT code, with the learned potential PET-MAD choosing the steps, 5 runs (104 to 106 atoms): 97 to 331 s each on 16 vCPUs (AMD EPYC, Intel Xeon).", "r²SCAN+rVV10 single point in our DFT code, with a search for lower electronic states, 12 runs (104 to 106 atoms): 176 to 436 s each on 16 vCPUs (AMD EPYC, AMD EPYC 9755, Intel Xeon, Intel Xeon 6975P-C).", "r²SCAN+rVV10 relaxation of a molecule in our DFT code, with the learned potential PET-MAD choosing the steps, 2 runs (2 atoms): 15 to 18 s each on 8 vCPUs (AMD EPYC, Intel Xeon).", "r²SCAN+rVV10 single point of a molecule in our DFT code, with a search for lower electronic states, 2 runs (2 atoms): 18 to 25 s each on 8 vCPUs (AMD EPYC, Intel Xeon).", "r²SCAN+rVV10 search for saddles and their ends in our DFT code, with the learned potential PET-MAD choosing the steps (106 atoms): 16,564 s on 16 vCPUs (Intel Xeon).", "rev-vdW-DF2 single point of a molecule in our DFT code, with a search for lower electronic states, 2 runs (2 atoms): 9 s each on 8 vCPUs (AMD EPYC).", "RPBE single point of a molecule in our DFT code, with a search for lower electronic states, 2 runs (2 atoms): 6 to 10 s each on 8 vCPUs (AMD EPYC, Intel Xeon).", "HSE06-D3(BJ) single point of a molecule in our DFT code, with a search for lower electronic states, 2 runs (2 atoms): 9 to 18 s each on 8 vCPUs (AMD EPYC, Intel Xeon).", "ωB97M-V single point of a molecule in our DFT code, with a search for lower electronic states, 2 runs (2 atoms): 22 to 48 s each on 8 vCPUs (AMD EPYC, Intel Xeon).", "rev-vdW-DF2 single point in our DFT code, with a search for lower electronic states (104 atoms): 105 s on 16 vCPUs (AMD EPYC).", "RPBE single point in our DFT code, with a search for lower electronic states (104 atoms): 91 s on 16 vCPUs (AMD EPYC).", "HSE06-D3(BJ) single point in our DFT code, with a search for lower electronic states (104 atoms): 1,112 s on 16 vCPUs (AMD EPYC).", "a run of our DFT code that needed more memory, 2 runs (104 atoms): 1,451 to 3,573 s each on 16 vCPUs (Intel Xeon).", "ωB97M-V single point in our DFT code, with a search for lower electronic states (104 atoms): 96 s on one H100.", "rev-vdW-DF2 single points on 5 structures in our DFT code, with a search for lower electronic states (106 atoms): 1,299 s on 16 vCPUs (Intel Xeon).", "RPBE single points on 5 structures in our DFT code, with a search for lower electronic states (106 atoms): 981 s on 16 vCPUs (Intel Xeon).", "HSE06-D3(BJ) single points on 5 structures in our DFT code, with a search for lower electronic states (106 atoms): 9,081 s on 16 vCPUs (Intel Xeon 6975P-C).", "ωB97M-V single points on 5 structures in our DFT code, with a search for lower electronic states (106 atoms): 467 s on one H100.", "r²SCAN+rVV10 force constants by finite differences in our DFT code, 6 runs (104 to 106 atoms): 848 to 2,123 s each on 16 vCPUs (AMD EPYC, AMD EPYC 9755, Intel Xeon).", "r²SCAN+rVV10 force constants by finite differences in our DFT code, 2 runs (2 atoms): 22 to 41 s each on 8 vCPUs (AMD EPYC, Intel Xeon)."]}